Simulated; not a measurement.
{"material": "amorphous SiO₂/largely crystalline HfO₂ with an oxide layer of 75% Th and 25% Mo", "family": "dipole layers between amorphous silica and largely crystalline hafnia", "design": {"dopant": "Mo", "codopant": "Th", "share": 75}, "added_cations_1e14_per_cm2": {"Mo": 1.81, "Th": 5.44}, "method": "Learned potentials made this structure. NEP89 quenched the two films, and PET-MAD relaxed them, and then, with every mass set to 25 u, melted the middle of the stack at 5000 K, held it at 3200 K for 4.5 ps, cooled it to 1400 K in 9 ps and then to 100 K, and relaxed it. r²SCAN at 500 eV (PAW, Γ point, dipole correction) then relaxed it for up to 12 steps, towards 0.12 eV/Å. Atoms tagged 0 stayed where the potentials put them, and those tagged 2 moved as one body. The undoped stacks' and crystalline oxides' values were calculated beforehand in the DFT code, with the same PAW files. A threshold shift is the vacuum step of a blank, which is the same stack with a layer of HfO₂, less this stack's.", "check_against_measurements": "This method missed its check: for six elements, differences between mean shifts were 0.32 V off, where 0.25 was allowed and predicting no change gives 0.44. That supports a large change's direction, and not its size. The other quantities are unchecked. No measured shift was compared for Mo. No measured shift was compared for Th.", "limits": "There is no silicon channel, gate metal or fixed charge, and the layer was put at the interface by hand. The potentials have no explicit long-range electrostatics. PET-MAD's energies favour large dipoles more than r²SCAN's do, so it probably exaggerates differences between layers. The slab's free faces can set its gap. The melt's height is fixed by an assumed volume for each oxide, which the added thickness mostly repeats.", "note": "This is one small glass. Its step scatters from glass to glass by 0.6 to 1.2 V, depending on the layer, so only the mean of many is a prediction. A state's shares are as the DFT code divides it among the atoms, and another division would give other shares.", "zero_of_the_shifts": "The blank only adds HfO₂ to HfO₂, which should shift nothing, yet its vacuum step lies 0.26 ± 0.05 V from that of the stack with no layer, for an unknown cause. So the zero of these shifts is unsure by about that much, and those from the blank were mostly more negative than the measured ones.", "threshold_shift_of_all_cells_V": {"mean": -0.302, "standard_error": 0.068, "cells": 125, "mean_from_the_stack_with_no_layer": -0.033}, "r2SCAN": {"vacuum_step_hafnia_less_silica_eV": -0.71, "slab_gap_eV": 2.625, "highest_filled_state_shares": {"O": 0.95, "Si": 0.01, "Hf": 0.03, "Th": 0.01, "Mo": 0.0}, "lowest_empty_state_shares": {"O": 0.4, "Si": 0.0, "Hf": 0.03, "Th": 0.02, "Mo": 0.55}, "threshold_shift_V": -0.585, "largest_force_left_eV_per_angstrom": 0.496, "dopants": {"Mo": {"effective_coordination_number": 4.0, "oxygen_bond_angstrom": 1.788, "share_of_its_oxygens_on_Si": 0.22, "share_of_its_oxygens_on_Hf": 0.56}, "Th": {"effective_coordination_number": 5.92, "oxygen_bond_angstrom": 2.328, "share_of_its_oxygens_on_Si": 0.27, "share_of_its_oxygens_on_Hf": 0.77}}, "Si_O_Si_bridges": 41, "oxygens_on_one_Si": 14, "O_O_bonds": 0}, "structure_from_the_learned_potentials": {"cell_angstrom": [10.5, 10.5, 30.0], "elements": "O O Si O O O O Si O O O Si O O O Si O Si Si O O O O O O O Si O Si Si O O O Si O O Si O Si O Si O O O O Si O O Si O Si O O O O Si O O Si O O Si Si O O Si Si O Si Si O O O O Hf O O O O O O O O O Hf Hf O Hf Hf O O Hf O Hf O O O Hf O Hf Hf O O O O O O Hf Hf O O O Hf Hf O O Hf O Hf O O Hf O O O Hf O O O O Hf Hf O Hf O O O Hf O O O O Hf Hf O O Th Mo Th O O Mo Th O Th O O O Th O O O O Th O O O O O O", "tags": "10001001100001100100101100100110101011111001100111110011100001001111001122121112221222121112211211212121222122111212121122221221111222112111212111111111111111111111111111", "positions_angstrom": [[6.402, 9.34, 9.881], [10.329, 9.98, 5.532], [3.38, 1.358, 6.235], [6.757, 5.049, 8.428], [7.241, 7.009, 13.026], [6.169, 8.656, 5.731], [4.841, 9.188, 7.914], [4.075, 6.476, 11.842], [1.973, 7.027, 14.605], [3.032, 5.545, 5.306], [8.821, 7.913, 5.607], [7.364, 7.682, 6.275], [7.902, 3.769, 6.46], [7.592, 7.216, 10.424], [2.828, 1.664, 10.222], [0.332, 0.782, 6.35], [10.494, 8.426, 7.64], [4.089, 2.087, 9.237], [10.331, 9.633, 8.729], [9.469, 2.91, 8.456], [9.696, 5.075, 10.698], [4.723, 3.605, 9.056], [5.5, 5.562, 10.986], [5.307, 1.045, 9.511], [10.488, 4.592, 6.751], [1.016, 7.548, 5.341], [9.981, 3.746, 9.805], [3.54, 8.05, 5.969], [9.413, 3.357, 6.895], [4.396, 10.346, 15.166], [7.074, 3.626, 10.685], [0.295, 0.471, 7.953], [9.452, 2.614, 10.941], [10.304, 8.426, 6.01], [2.63, 6.249, 11.322], [1.853, 0.997, 5.914], [0.587, 7.78, 15.237], [4.186, 6.283, 13.465], [2.345, 0.108, 10.514], [7.498, 1.507, 15.262], [8.143, 3.081, 11.854], [9.912, 2.078, 6.028], [6.963, 6.157, 5.971], [8.73, 4.024, 13.056], [0.937, 4.318, 9.186], [3.625, 4.202, 6.072], [1.872, 6.428, 7.472], [0.261, 4.441, 14.958], [7.619, 8.439, 9.353], [3.626, 9.678, 10.149], [6.02, 4.413, 9.761], [0.997, 9.856, 9.918], [3.558, 1.579, 7.842], [3.666, 2.724, 5.383], [0.421, 8.038, 11.838], [5.019, 9.941, 9.346], [1.184, 6.725, 18.534], [4.324, 0.111, 5.768], [2.386, 6.914, 5.988], [5.187, 4.408, 6.44], [7.48, 7.823, 7.874], [3.633, 7.2, 14.731], [4.714, 9.126, 6.312], [2.556, 3.998, 7.296], [6.547, 3.737, 17.266], [6.536, 6.999, 11.617], [6.366, 1.858, 14.083], [9.85, 3.193, 17.444], [6.7, 4.818, 6.817], [1.29, 4.928, 7.708], [5.083, 7.761, 11.612], [8.927, 9.387, 9.452], [6.358, 5.638, 24.629], [1.108, 8.392, 22.869], [1.198, 0.256, 20.532], [1.1, 5.664, 22.677], [7.848, 7.107, 18.646], [2.861, 4.587, 21.092], [8.296, 3.867, 19.319], [4.612, 8.394, 22.857], [4.611, 0.419, 22.672], [6.358, 0.388, 24.625], [4.235, 6.457, 16.031], [2.856, 5.639, 24.623], [9.861, 9.512, 23.166], [8.106, 1.675, 24.262], [1.238, 4.081, 19.065], [8.107, 6.924, 24.259], [0.945, 0.26, 16.392], [10.098, 1.71, 19.944], [9.844, 7.35, 16.291], [4.608, 1.677, 24.256], [4.607, 3.142, 22.866], [4.506, 0.522, 20.452], [2.934, 7.038, 20.387], [9.858, 8.077, 24.694], [6.308, 1.676, 20.759], [7.916, 0.442, 20.338], [6.356, 8.079, 24.681], [4.552, 5.698, 20.507], [4.608, 6.929, 24.25], [1.427, 8.65, 16.489], [6.356, 2.829, 24.69], [4.696, 1.742, 18.751], [1.104, 3.14, 22.866], [9.855, 5.635, 24.629], [8.114, 8.389, 22.869], [8.148, 7.219, 14.888], [9.853, 4.259, 23.159], [9.855, 2.827, 24.687], [6.392, 9.687, 20.962], [10.098, 7.075, 20.476], [6.22, 8.262, 19.365], [2.854, 4.26, 23.159], [1.294, 9.736, 18.804], [2.861, 8.078, 24.68], [5.381, 4.61, 16.03], [9.861, 0.386, 24.638], [3.046, 2.882, 18.502], [4.908, 6.876, 18.695], [2.855, 2.828, 24.686], [2.861, 9.511, 23.155], [8.114, 0.413, 22.681], [4.609, 5.664, 22.674], [9.76, 9.896, 20.864], [1.106, 1.675, 24.258], [2.862, 0.387, 24.623], [0.266, 1.672, 15.097], [2.63, 1.672, 20.168], [7.737, 9.571, 18.764], [6.254, 3.051, 19.189], [6.358, 4.26, 23.16], [8.104, 3.136, 22.866], [1.105, 6.926, 24.258], [6.259, 4.404, 20.908], [9.584, 10.37, 17.023], [8.105, 5.663, 22.677], [1.279, 5.833, 20.448], [7.556, 8.836, 15.796], [2.866, 9.789, 21.088], [1.103, 0.417, 22.677], [3.605, 3.668, 16.498], [6.364, 9.512, 23.155], [7.451, 0.083, 16.839], [0.445, 9.333, 14.431], [1.937, 0.084, 12.108], [2.058, 2.973, 14.896], [10.041, 3.312, 19.193], [9.884, 8.314, 18.433], [1.912, 3.902, 12.946], [4.493, 4.276, 19.022], [0.406, 9.589, 12.584], [2.996, 7.996, 18.272], [5.417, 10.389, 16.43], [8.851, 3.574, 15.358], [4.591, 9.514, 19.086], [1.761, 1.798, 17.384], [10.104, 4.432, 20.904], [0.54, 5.504, 12.497], [10.017, 7.027, 14.011], [6.201, 7.034, 20.901], [7.213, 1.987, 12.676], [9.452, 10.356, 12.235], [8.163, 5.878, 20.464], [7.387, 5.51, 15.504], [5.75, 3.32, 14.511], [7.537, 1.46, 18.516], [4.084, 8.77, 14.696], [2.922, 0.545, 15.335], [5.205, 0.722, 13.992]]}, "structure_after_r2SCAN": {"cell_angstrom": [10.5, 10.5, 30.0], "elements": "O O Si O O O O Si O O O Si O O O Si O Si Si O O O O O O O Si O Si Si O O O Si O O Si O Si O Si O O O O Si O O Si O Si O O O O Si O O Si O O Si Si O O Si Si O Si Si O O O O Hf O O O O O O O O O Hf Hf O Hf Hf O O Hf O Hf O O O Hf O Hf Hf O O O O O O Hf Hf O O O Hf Hf O O Hf O Hf O O Hf O O O Hf O O O O Hf Hf O Hf O O O Hf O O O O Hf Hf O O Th Mo Th O O Mo Th O Th O O O Th O O O O Th O O O O O O", "tags": "10001001100001100100101100100110101011111001100111110011100001001111001122121112221222121112211211212121222122111212121122221221111222112111212111111111111111111111111111", "positions_angstrom": [[6.384, 9.283, 9.898], [10.329, 9.98, 5.532], [3.38, 1.358, 6.235], [6.757, 5.049, 8.428], [7.425, 6.513, 12.874], [6.169, 8.656, 5.731], [4.841, 9.188, 7.914], [4.335, 6.151, 11.632], [2.201, 6.284, 14.183], [3.032, 5.545, 5.306], [8.821, 7.913, 5.607], [7.364, 7.682, 6.275], [7.902, 3.769, 6.46], [7.76, 7.214, 10.368], [2.822, 1.639, 10.193], [0.332, 0.782, 6.35], [10.494, 8.426, 7.64], [4.094, 2.074, 9.239], [10.331, 9.633, 8.729], [9.469, 2.91, 8.456], [9.689, 4.831, 10.798], [4.723, 3.605, 9.056], [5.758, 5.357, 10.877], [5.305, 1.018, 9.494], [10.488, 4.592, 6.751], [1.016, 7.548, 5.341], [10.001, 3.604, 9.822], [3.54, 8.05, 5.969], [9.413, 3.357, 6.895], [4.714, 9.587, 14.861], [7.13, 3.249, 10.433], [0.295, 0.471, 7.953], [9.545, 2.322, 10.823], [10.304, 8.426, 6.01], [2.926, 5.946, 11.022], [1.853, 0.997, 5.914], [0.825, 6.989, 14.898], [4.459, 5.679, 13.172], [2.348, 0.088, 10.512], [7.774, 0.761, 14.734], [8.096, 2.568, 11.616], [9.912, 2.078, 6.028], [6.963, 6.157, 5.971], [8.427, 3.422, 12.932], [0.933, 4.303, 9.191], [3.625, 4.202, 6.072], [1.872, 6.428, 7.472], [0.425, 3.563, 14.42], [7.636, 8.458, 9.343], [3.627, 9.645, 10.161], [6.122, 4.229, 9.68], [0.996, 9.837, 9.914], [3.558, 1.579, 7.842], [3.666, 2.724, 5.383], [0.846, 7.87, 11.734], [5.018, 9.912, 9.365], [1.526, 5.91, 18.094], [4.324, 0.111, 5.768], [2.386, 6.914, 5.988], [5.187, 4.408, 6.44], [7.48, 7.823, 7.874], [3.855, 6.448, 14.481], [4.714, 9.126, 6.312], [2.556, 3.998, 7.296], [6.951, 2.647, 16.672], [6.729, 6.778, 11.509], [6.512, 1.129, 13.692], [10.178, 2.074, 16.856], [6.7, 4.818, 6.817], [1.29, 4.928, 7.708], [5.261, 7.511, 11.556], [8.895, 9.47, 9.393], [6.705, 4.58, 24.031], [1.455, 7.334, 22.271], [1.539, -0.608, 19.999], [1.447, 4.606, 22.079], [8.208, 6.254, 18.168], [3.276, 3.466, 20.291], [8.674, 3.09, 18.58], [4.959, 7.336, 22.259], [4.958, -0.639, 22.074], [6.706, -0.67, 24.027], [4.31, 5.618, 15.769], [3.203, 4.582, 24.025], [10.208, 8.454, 22.568], [8.454, 0.617, 23.664], [1.434, 3.26, 18.438], [8.454, 5.866, 23.661], [1.32, -0.581, 16.079], [10.368, 0.783, 19.488], [10.144, 6.414, 15.944], [4.955, 0.619, 23.658], [4.954, 2.085, 22.268], [4.826, -0.377, 19.921], [3.277, 6.009, 19.954], [10.205, 7.019, 24.096], [6.66, 0.709, 20.227], [8.287, -0.485, 19.85], [6.703, 7.021, 24.083], [4.926, 4.774, 19.891], [4.955, 5.871, 23.652], [1.73, 7.763, 16.139], [6.703, 1.771, 24.092], [4.975, 0.96, 18.324], [1.451, 2.082, 22.268], [10.202, 4.577, 24.031], [8.461, 7.331, 22.271], [8.386, 6.433, 14.639], [10.2, 3.201, 22.561], [10.202, 1.769, 24.089], [6.769, 8.704, 20.446], [10.404, 6.097, 19.986], [6.585, 7.383, 18.841], [3.202, 3.202, 22.561], [1.61, 8.915, 18.273], [3.208, 7.02, 24.082], [5.484, 3.742, 15.927], [10.208, -0.672, 24.04], [3.311, 2.121, 18.145], [5.232, 6.042, 18.201], [3.203, 1.77, 24.088], [3.208, 8.453, 22.557], [8.461, -0.645, 22.083], [4.956, 4.606, 22.076], [10.116, 8.893, 20.285], [1.453, 0.617, 23.66], [3.21, -0.671, 24.025], [0.678, 0.65, 14.58], [2.982, 0.758, 19.764], [8.047, 8.739, 18.253], [6.629, 2.092, 18.633], [6.705, 3.202, 22.562], [8.452, 2.078, 22.268], [1.452, 5.868, 23.66], [6.592, 3.413, 20.299], [9.92, 9.519, 16.623], [8.452, 4.605, 22.079], [1.573, 4.881, 19.887], [7.861, 8.037, 15.516], [3.184, 8.786, 20.462], [1.451, -0.641, 22.079], [3.679, 2.801, 16.102], [6.712, 8.454, 22.557], [7.834, -0.647, 16.369], [0.622, 8.586, 14.289], [1.98, 0.082, 12.108], [2.232, 2.156, 14.354], [10.335, 2.332, 18.58], [10.189, 7.5, 18.006], [2.326, 3.392, 12.55], [5.002, 3.514, 18.162], [0.586, 9.331, 12.583], [3.314, 7.191, 17.909], [5.809, 9.697, 16.043], [8.876, 2.931, 15.048], [4.994, 8.689, 18.531], [2.025, 0.951, 17.165], [10.392, 3.418, 20.365], [1.019, 5.065, 12.23], [10.259, 6.353, 13.637], [6.544, 6.07, 20.354], [7.184, 1.328, 12.194], [9.517, 9.843, 12.26], [8.494, 4.935, 19.916], [7.457, 4.826, 15.32], [5.83, 2.514, 14.253], [7.989, 0.629, 18.064], [4.369, 7.987, 14.53], [3.242, -0.268, 15.092], [5.423, -0.088, 13.606]]}, "run_times": ["melt and quench of 2 cells with the learned potential PET-MAD, 64 runs (170 atoms): 2,316 to 6,025 s each on 4 vCPUs (AMD EPYC, Intel Xeon).", "r²SCAN relaxation, 127 runs (170 atoms): 137 to 1,621 s each on 16 vCPUs (AMD EPYC, Intel Xeon).", "HSE06 single point, 4 runs (170 atoms): 528 to 2,302 s each on 16 vCPUs (AMD EPYC, Intel Xeon)."]}